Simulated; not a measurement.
{"formula": "BiGa2O2(AsO4)", "space_group": "C2/c", "property": "refractive index and optical absorption", "method": {"name": "r²SCAN by independent particles, moved to HSE06's gap, without excitons, local fields, phonons or spin–orbit coupling", "program": "dft", "known_error": "In our tests on 54 crystals with direct gaps over 1.2 eV, it missed the refractive index measured below the gap by 3% on average, while Abbe numbers were about a quarter too high, and absorption near the edge was often only half the measured."}, "notes": ["Local fields, which are strong in a molecule or a molecular ion, would lower the index most along its bonds, and can halve the birefringence. If p, d or f levels of Bi form a band edge, spin–orbit coupling mixes them, which can brighten a weak or forbidden transition, though not one that parity forbids, and can shrink the spread between polarisations.", "The onsets share the error of HSE06's gap. In our tests on 56 compounds of Tl, Pb or Bi, HSE06 without spin–orbit coupling missed the measured gap by 0.5 eV on average, and was usually too wide.", "Coordinates of k are in the reciprocal axes of the conventional cell.", "The remaining notes are on the crystal's structure and ground state.", "With spin–orbit coupling a gap in r²SCAN is usually too narrow, so it needn't be nearer the real one than the gap without."], "caution": "Some of these results are doubtful; see the notes after them.", "structure": {"cell": {"a": 10.333, "b": 9.871, "c": 5.638, "beta": 103.35}, "sites": [["Bi", "4e", 0, 0.1662, 0.25], ["Ga", "8f", 0.2225, 0.1014, 0.7994], ["As", "4e", 0, 0.6431, 0.25], ["O", "8f", 0.1095, 0.2414, 0.6458], ["O", "8f", 0.1116, 0.3281, 0.1025], ["O", "8f", 0.1661, 0.0193, 0.0472]], "relaxed_in": "r²SCAN", "starting_structure": "a calculated one from the Alexandria database"}, "values": {"refractive_index_at_long_wavelengths": 2.02, "electronic_permittivity": 4.09, "refractive_index_at_589_nm": 2.08, "refractive_index_at_589_nm_by_polarisation": {"along b": 2.02, "at 11° from a": 2.06, "at 25° from c": 2.16}, "birefringence_at_long_wavelengths": 0.124, "birefringence_at_589_nm": 0.138, "abbe_number": 26, "onset_of_direct_absorption_at_1_per_μm_eV": 4.27, "onset_above_band_gap_eV": 0.83, "onset_of_direct_absorption_at_10_per_μm_eV": 4.89, "direct_absorption_at_589_nm_per_μm": 0, "efficiency_of_an_ideal_solar_cell_0.5_μm_thick_by_direct_absorption_percent": 0.3}, "ground_state": {"method": "r²SCAN", "program": "dft", "energy_above_hull_meV_per_atom": 70, "magnetic_order": "none"}, "notes_on_the_results": {"notes": ["Every transition is moved up by 0.77 eV, which makes the least direct gap 3.44 eV, as in HSE06. That is also its band gap.", "The transition across r²SCAN's least direct gap, at the zone-boundary point k = (1, 0, 0), is weak: its Kane energy 2|p|²/m is 0.14 eV, as a mean over polarisations. The first transition at that point whose mean Kane energy is 1 eV or more lies 1.08 eV higher.", "Direct absorption that is under 1 per μm, but can still matter in a thick piece, begins at the least direct gap of 3.44 eV.", "Some polarisation reaches 1 per μm at 3.98 eV, and at 4.68 eV all of them do, a spread of 0.70 eV. The first polarisation lies at 32° from c and the last along b, 90° apart.", "Up to 10 eV, the mean ε₂, smoothed by 0.1 eV, has peaks of 4.5 at 5.7 eV and 5.4 at 6.8 eV.", "Spin–orbit coupling, which is left out, narrows the least direct gap by 0.23 eV, and may move the onsets by as much.", "The remaining notes are on the crystal's structure and ground state.", "Without spin–orbit coupling, a wide gap in r²SCAN of an oxide of Bi is typically within about 10% of the measured edge of absorption."]}, "run_times": {"this_property": ["HSE06 single point with band energies (20 atoms, 36 k-points, bands at 4 k-points): 27 s on 16 vCPUs (AMD EPYC).", "r²SCAN single point with independent-particle optics (20 atoms, 75 k-points, 153 bands, k·p interpolation between the k-points): 72 s on 4 vCPUs (AMD EPYC).", "r²SCAN single point with independent-particle optics (20 atoms, 75 k-points, 1 k-point for the optics, 32 empty bands): 31 s on 4 vCPUs (AMD EPYC).", "Together these used 14 vCPU-minutes."]}}